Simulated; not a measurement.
{"formula": "Cs9Fe2O8", "space_group": "C2/c", "property": "band gap", "method": {"name": "HSE06, without phonons or spin–orbit coupling", "program": "dft", "known_error": "In our tests HSE06 and r²SCAN disagreed on which magnets are half-metals, as on Co₂MnSi and Co₂FeSi, and we have no test of one spin's gap against measurement."}, "notes": ["HSE06 exaggerates a metal's splitting of the spins, and can make a half-metal of one that really has no such gap, or no moments.", "The calculation keeps the crystal's symmetry, so it could miss a gap that needs orbitals or charges to order, or atoms to pair.", "The remaining notes are on the crystal's structure and ground state.", "r²SCAN+U can choose the wrong magnetic order, or give one to a crystal that really has none."], "caution": "The crystal's structure or ground state is in some doubt; see the notes after the results.", "values": {"band_gap_eV": 0.0, "gap_of_one_spin_eV": 3.31, "sizes_of_the_largest_moments_within_atomic_spheres_μB": {"Fe": 3.52, "O": 0.13}}, "structure": {"cell": {"a": 23.58, "b": 6.965, "c": 11.812, "beta": 91.46}, "sites": [["Cs", "4e", 0, 0.1828, 0.25], ["Cs", "8f", 0.0578, 0.3643, 0.8882], ["Cs", "8f", 0.0996, 0.1472, 0.5524], ["Cs", "8f", 0.1991, 0.0234, 0.7979], ["Cs", "8f", 0.2122, 0.5009, 0.444], ["Fe", "8f", 0.1309, 0.3905, 0.1792], ["O", "8f", 0.0591, 0.4732, 0.1293], ["O", "8f", 0.1178, 0.2831, 0.3221], ["O", "8f", 0.1679, 0.2091, 0.0912], ["O", "8f", 0.176, 0.389, 0.6821]], "relaxed_in": "r²SCAN+U (U = 2.5 eV on Fe)", "starting_structure": "a calculated one from the Open Quantum Materials Database"}, "ground_state": {"method": "r²SCAN+U", "program": "dft", "energy_above_hull_meV_per_atom": 8, "band_gap_eV": 0.0, "magnetic_order": "ferromagnetic", "kind_of_order_is_decided_in_this_method": false}, "notes_on_the_results": {"notes": ["The bands touch, cross or nearly do, so any gap is under 0.05 eV.", "The band edges aren't followed once the gap has closed, so how far the bands overlap or have crossed is unknown.", "It is a half-metal in HSE06: the minority spin has a gap of 3.31 eV, with the Fermi level about 1.4 eV above the gap's lower edge.", "In r²SCAN+U it is a half-metal too.", "The remaining notes are on the crystal's structure and ground state.", "The magnetic order is undecided, since the lowest states are too close to rank with confidence.", "The ground state's Fermi level lies less than 0.1 eV below a gap of about 1.6 eV, with 2 holes between them for every 38 atoms.", "The crystal comes out as a metal with its U, which suits insulators: a U favours moments, and an order of charges or orbitals that would open a gap can be missed."]}, "run_times": {"this_property": ["HSE06 single point with band energies, 2 runs (38 atoms, 6 k-points, bands at 5 k-points, spin-polarised): 73 to 92 s each on 32 vCPUs (AMD EPYC).", "PBEsol+U single point, 2 runs (38 atoms, 6 k-points, spin-polarised): 29 to 37 s each on 4 vCPUs (AMD EPYC).", "PBEsol+U search for the lowest filling of the orbitals (38 atoms, 6 k-points, spin-polarised, light settings): 3.6 min on 16 vCPUs (AMD EPYC).", "Together these used 2.5 vCPU-hours."]}}